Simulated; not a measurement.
{"formula": "RbAg2PSe2S2", "space_group": "C2", "property": "electric field gradients and quadrupole couplings", "method": {"name": "r²SCAN+rVV10", "program": "dft", "known_error": "In our tests on 74 crystals, 83 quadrupole couplings of various elements lay typically 10% from the measured ones, and within 25% four times in five, though small ones can be far off."}, "notes": ["The gradients are for atoms at rest. Vzz is the tensor's principal value of largest size. A coupling is the size of eQVzz/h, for the isotope's tabulated quadrupole moment Q (Stone, IAEA, INDC(NDS)-0833, 2021).", "The remaining notes are on the crystal's structure and ground state.", "r²SCAN+rVV10 puts Cu's and Ag's filled d levels too high, so such a compound's gap is typically 0.6 to 1.1 eV too narrow, and can close."], "caution": "Some of these results are doubtful; see the notes after them.", "values": {"sites": {"Rb": {"Vzz_1e21_V_per_m2": -1.41, "asymmetry": 0.66, "Vzz_axis": "at 39° to its shortest bond (to S)", "isotope": "87Rb", "quadrupole_coupling_size_MHz": 4.56, "highest_NQR_line_MHz": 2.44}, "Ag": {"Vzz_1e21_V_per_m2": -12.0, "asymmetry": 0.44}, "P": {"Vzz_1e21_V_per_m2": -0.58, "asymmetry": 0.97}, "Se": {"Vzz_1e21_V_per_m2": 43.5, "asymmetry": 0.55}, "S": {"Vzz_1e21_V_per_m2": 18.5, "asymmetry": 0.56, "isotope": "33S", "quadrupole_coupling_size_MHz": 31.0, "highest_NQR_line_MHz": 16.3}}}, "structure": {"cell": {"a": 10.39, "b": 6.723, "c": 6.894, "beta": 126.72}, "sites": [["Rb", "2a", 0, 0, 0], ["Ag", "4c", 0.309, 0.413, 0.3135], ["P", "2b", 0, 0.4192, 0.5], ["Se", "4c", 0.1155, 0.6073, 0.8292], ["S", "4c", 0.1686, 0.2477, 0.5126]], "relaxed_in": "r²SCAN+rVV10", "starting_structure": "a calculated one from the Open Quantum Materials Database"}, "ground_state": {"method": "r²SCAN+rVV10", "program": "dft", "energy_above_hull_meV_per_atom": 8, "magnetic_order": "none"}, "notes_on_the_results": {"notes": ["Where the asymmetry is near 1, Vzz's sign and axis say little.", "The remaining notes are on the crystal's structure and ground state.", "The crystal's relaxation moved far from the starting structure."]}, "run_times": {"this_property": ["r²SCAN+rVV10 single point with electric field gradients (8 atoms, 6×6×6 k-mesh): 30 s on 4 vCPUs (AMD EPYC)."]}}